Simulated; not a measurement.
{"formula": "Rh2NiSn", "space_group": "Fm-3m", "property": "phonon-limited electrical resistivity", "method": {"name": "An attempt at harmonic phonons and their coupling to each spin's electrons by linear response in PBEsol, without spin–orbit coupling", "program": "dft", "known_error": "It leaves out magnons and disorder of the spins, and in our tests it gave 0.24 to 0.79 times the measured resistivities of seven magnets that are ordered at 300 K, and Fe's current a polarisation of 21%, against 77% measured in a film (arXiv:2412.20531)."}, "notes": ["It's in PBEsol since we don't run r²SCAN's linear response on magnets.", "The remaining notes are on the crystal's structure and ground state.", "A real form can lie above another if it is made at high pressure or temperature. DFT can also misrank two forms, as r²SCAN puts rutile above anatase, and hcp Co above bcc.", "A non-collinear magnetic order, of which none was calculated, may be lower.", "r²SCAN can give a metal moments that are too large, or that the real one lacks, and can choose the wrong order."], "structure": {"cell": {"a": 6.139}, "sites": [["Rh", "8c", 0.25, 0.25, 0.25], ["Ni", "4a", 0, 0, 0], ["Sn", "4b", 0.5, 0.5, 0.5]], "relaxed_in": "r²SCAN", "starting_structure": "a measured one from the Crystallography Open Database"}, "values": {"resistivity_300K_microohm_cm": null}, "ground_state": {"method": "r²SCAN", "program": "dft", "energy_above_hull_meV_per_atom": 20, "magnetic_order": "ferromagnetic"}, "notes_on_the_results": {"notes": ["No value is given. In PBEsol it has an imaginary harmonic phonon, of 1.5i meV at q = (0.4, 0.4, 0) in the reciprocal axes of the cell that is given, which is small enough to be an error of the meshes or the functional. In that phonon, Rh has 53% of the atoms' mean square displacement, Sn 26% and Ni 21%. Of the mean square motion between Rh and its nearest neighbours (Ni and Sn), nearly all is across the bonds. There were 4 runs, in which the phonons' mesh, the k-points and the Fermi surface's mesh stood for supercells of the following widths. At 13, 39 and 95 Å, some phonons came out imaginary between the calculated wavevectors. At 17, 35 and 112 Å, the same happened. At 22, 43 and 112 Å, a calculated phonon was imaginary, at 1.5i meV. At 22, 65 and 112 Å, the same happened. For the linear response, the crystal was first relaxed again in PBEsol, where its volume is 1.6% smaller. The moments within its atoms' spheres are 24% below the ground state's, and its net moment is 0.99 μB per formula unit, against the ground state's 1.24.", "The remaining notes are on the crystal's structure and ground state.", "The crystal lies 20 meV per atom above another structure of this formula, one built by analogy with a form of Rh₂FeSn, in space group I4/mmm."]}, "run_times": {"this_property": ["PBEsol single point (4 atoms, 6×6×6 k-mesh, spin-polarised): 7 s on 4 vCPUs (Intel Xeon).", "PBEsol relaxation, 2 runs (4 atoms, spin-polarised): 8 s (9×9×9 k-mesh, 4 steps) and 26 s (16×16×16 k-mesh, 3 steps) on 4 vCPUs (Intel Xeon).", "PBEsol DFPT electron–phonon coupling with its ground state and Boltzmann resistivity, stopped early after an imaginary phonon (4 atoms, 9×9×9 k-mesh, 3×3×3 q-mesh, spin-polarised): 6.5 min on 16 vCPUs (Intel Xeon).", "PBEsol DFPT electron–phonon coupling with its ground state and Boltzmann resistivity, stopped early after an imaginary phonon, 3 runs (4 atoms, spin-polarised): from 4.9 min (8×8×8 k-mesh, 4×4×4 q-mesh) to 33 min (15×15×15 k-mesh, 5×5×5 q-mesh) on 60 vCPUs (Intel Xeon), summing to 51 min.", "Together these used 53 vCPU-hours."]}}